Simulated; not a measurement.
{"formula": "Ga8BiAs7", "space_group": "F-43m", "property": "Bader charges", "method": {"name": "r²SCAN, with Bader's analysis of the density", "program": "our DFT code", "known_error": "In our tests on over 100 crystals, our DFT code's and VASP's mean charges of an element differed by 0.01 e in the median, and by about 0.3 e at most, in perchlorates, where our DFT code's match a calculation with all the electrons."}, "notes": ["Sites are numbered by element in the order of the structure's list, and are given only where an element's atoms differ by 0.05 e or more.", "A Bader charge is not an oxidation state: in a salt it's usually smaller, and in an alloy it also counts how the atoms share the space.", "Our own script averages the atoms' charges, and gives any maximum of the density on a bond between two like atoms of a non-metal or metalloid to those atoms.", "The values leave out spin–orbit coupling.", "The remaining notes are on the crystal's structure and ground state.", "Without spin–orbit coupling, the gap in r²SCAN of a compound of Pb, Bi or Po can be far wider than the real one, as it is in PbTe and Bi₂Te₃.", "With spin–orbit coupling a gap in r²SCAN is usually too narrow, so it needn't be nearer the real one than the gap without."], "structure": {"cell": {"a": 11.507}, "sites": [["Ga", "16e", 0.1312, 0.1312, 0.1312], ["Ga", "16e", 0.6246, 0.6246, 0.6246], ["Bi", "4a", 0, 0, 0], ["As", "4b", 0.5, 0.5, 0.5], ["As", "24g", 0.0001, 0.25, 0.25]], "relaxed_in": "r²SCAN", "starting_structure": "an ordered model of a disordered alloy, made by putting other elements into a structure from the Materials Project or the Crystallography Open Database and relaxing it with the learned potential PET-OMat"}, "values": {"mean_charges_e": {"Ga": 0.7, "Bi": -0.37, "As": -0.75}, "charges_of_unlike_sites_e": {"Ga1": 0.64, "Ga2": 0.76}, "mean_basin_volumes_Å3": {"Ga": 17.4, "Bi": 35.0, "As": 29.5}}, "ground_state": {"method": "r²SCAN", "program": "our DFT code", "energy_above_hull_meV_per_atom": 37, "magnetic_order": "none"}, "run_times": {"this_property": ["Our DFT code, r²SCAN single point with Bader charges (16 atoms, 5×5×5 k-mesh): 25 s on 4 vCPUs (AMD EPYC)."]}}